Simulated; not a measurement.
{"formula": "Gd3(BO3)2F3", "space_group": "C2/c", "property": "relaxed structure and formation energy", "method": {"name": "r²SCAN", "program": "dft", "known_error": "On oxides and halides in our tests, it missed measured formation enthalpies by 0.07 eV per atom and volumes by 1% on average. Its competing phases and elements may have used one too. Put on one zero, their energies agreed within 0.13 meV per atom in nine of ten, but about one magnetic run in fifty ended in another state."}, "notes": ["A learned potential took the relaxation's first steps, and DFT finished it. No distortion of lower symmetry was looked for, except any that an order of spins or orbitals brings, so the crystal may be unstable against one.", "The hull is built from a list of measured and predicted phases of these elements, in the same method. Most of those were relaxed by a learned potential and then loosely by DFT, which in a few left the potential's cell as it was.", "A label such as Gd1 counts that element's sites, in the structure's order.", "Our list of phases has no other structure of this formula, so none was compared.", "The gap in r²SCAN is typically 20 to 30% too narrow, by our tests.", "r²SCAN can choose the wrong magnetic order, or give one to a crystal that really has none."], "caution": "Some of these results are doubtful; see the notes after them.", "values": {"formation_energy_eV_per_atom": -3.609, "energy_above_hull_meV_per_atom": 16, "cohesive_energy_eV_per_atom": 6.76, "band_gap_eV": 4.63, "gap_is_direct": false, "least_direct_gap_eV": 4.66, "density_g_per_cm3": 6.63, "volume_Å3_per_atom": 11.57, "magnetic_order": "ferrimagnetic", "kind_of_order_is_decided_in_this_method": false, "net_moment_μB_per_formula_unit": 7.0, "dimensions_of_bonding": 3, "is_polar": false, "nearest_neighbours_Å": {"B–O": 1.37, "Gd–F": 2.28}, "neighbours": {"Gd1": "5 F (1 at 2.35, 2 at 2.44 and 2 at 2.60 Å) and 4 O (2 at 2.35 and 2 at 2.37 Å)", "Gd2": "2 F at 2.28 and 2.53 Å and 7 O at 2.32 to 2.63 Å", "B": "3 O (2 at 1.37 and 1 at 1.39 Å)", "O1, O2 and O3": "1 B at 1.37 to 1.39 Å and 3 Gd at 2.32 to 2.63 Å", "F1": "3 Gd (1 at 2.35 and 2 at 2.53 Å)", "F2": "3 Gd (1 at 2.28, 1 at 2.44 and 1 at 2.60 Å)"}, "shortest_distances_of_other_pairs_Å": {"Gd–B": 2.88, "Gd–Gd": 3.73}, "lowest_mixture_of_other_formulas": [{"formula": "GdBO3", "space_group": "C2/c", "share_of_atoms": 0.714, "formation_energy_eV_per_atom": -3.31, "structure_is_from": "the Materials Project"}, {"formula": "GdF3", "space_group": "Pnma", "share_of_atoms": 0.286, "formation_energy_eV_per_atom": -4.412, "structure_is_by_analogy": true}], "energy_above_that_mixture_meV_per_atom": 16}, "measured": ["Measured: density 6.628 g/cm³ (single crystal, 293 K, X-ray density, single-crystal X-ray diffraction)."], "structure": {"cell": {"a": 12.733, "b": 6.203, "c": 8.271, "beta": 97.33}, "sites": [["Gd", "4e", 0, 0.0998, 0.25], ["Gd", "8f", 0.1771, 0.3944, 0.6785], ["B", "8f", 0.1801, 0.0926, 0.0219], ["O", "8f", 0.1496, 0.2295, 0.1373], ["O", "8f", 0.1482, 0.1055, 0.8573], ["O", "8f", 0.24, 0.4454, 0.4257], ["F", "4e", 0, 0.4792, 0.25], ["F", "8f", 0.052, 0.1783, 0.5388]], "relaxed_in": "r²SCAN", "before_relaxation": {"source": "a calculated one from the Materials Project", "space_group": "C2/c", "cell": {"a": 12.857, "b": 6.237, "c": 8.365, "beta": 96.88}, "sites": [["Gd", "4e", 0, 0.1037, 0.25], ["Gd", "8f", 0.178, 0.3918, 0.6798], ["B", "8f", 0.1808, 0.0909, 0.0214], ["O", "8f", 0.1494, 0.2315, 0.1339], ["O", "8f", 0.1495, 0.0982, 0.8568], ["O", "8f", 0.2391, 0.4454, 0.4251], ["F", "4e", 0, 0.4782, 0.25], ["F", "8f", 0.0524, 0.1794, 0.5414]]}}, "notes_on_the_results": {"notes": ["The lowest orders that were compared lie within 1 meV per magnetic atom of each other, so in this method the crystal would order only below about 10 K, if at all, unless other pairs of spins couple more strongly.", "Through its 4 O and 5 F, Gd1 shares edges with 8 Gd, and corners with 2 Gd and 4 B. Through its 7 O and 2 F, Gd2 shares faces with 2 Gd, edges with 4 Gd and 2 B, and corners with 4 Gd and 3 B. Through its 3 O, B shares edges with 2 Gd, and corners with 5 Gd.", "The formation energy is relative to ferromagnetic hcp Gd, α-rhombohedral B, O₂ molecules and F₂ molecules.", "The relaxed crystal is itself among the listed phases, one from the Materials Project, and the Materials Project or the COD lists a sample in its space group.", "The magnetic order is undecided, since the lowest states are too close to rank with confidence.", "The band gap runs from the top of the valence bands at the zone-boundary point k = (1, 0, 0) in the majority spin to the bottom of the conduction bands at Γ in the other. The least direct gap within one spin lies at the zone-boundary point k = (1, 0, 0). Here k is in the reciprocal axes of the conventional cell."]}, "run_times": {"relaxation_and_ground_state": ["The learned potential PET-OMat, first guess at the structure, which DFT may not use (28 atoms): 11 s on 4 vCPUs (AMD EPYC).", "r²SCAN single point, 25 runs (spin-polarised): from 10 s (28 atoms, 30 k-points, light settings) to 70 s (28 atoms, 120 k-points) on 16 vCPUs (AMD EPYC), summing to 8.4 min.", "r²SCAN relaxation (28 atoms, 30 k-points, spin-polarised, 5 steps): 19 s on 16 vCPUs (AMD EPYC).", "r²SCAN single point with band energies, 2 runs (28 atoms, 120 k-points, spin-polarised): 43 s (bands at 29 k-points) and 68 s (bands at 131 k-points) on 16 vCPUs (AMD EPYC).", "Together these used 2.8 vCPU-hours."]}}